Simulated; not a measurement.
{"formula": "CaY2In3", "space_group": "P4/mmm", "property": "plasma frequency and Fermi velocity", "method": {"name": "r²SCAN", "program": "The DFT code and BoltzTraP2 26.3.1", "known_error": "In our tests on 28 metals, its plasma frequencies missed the measured ones by 13% in the median and were mostly too high, most of all in the magnets Fe and FeSn, at 1.7 and 2.6 times the measured."}, "notes": ["BoltzTraP2 interpolated the bands from 140 irreducible k-points. The sums over the Fermi surface are at 300 K, without spin–orbit coupling. The plasma frequency is Drude's, unscreened. All electrons are taken to have one mean free path λ, which isn't calculated. Correlations that make electrons heavier are left out."], "values": {"plasma_frequency_eV": 3.8, "rms_fermi_velocity_1e5_m_per_s": 4.92, "resistivity_times_mean_free_path_1e-16_ohm_m2": 20.3, "lowest_plasma_frequency_eV": 3.75, "highest_plasma_frequency_eV": 3.82, "resistivity_times_mean_free_path_along_best_axis_1e-16_ohm_m2": 17.9, "resistivity_times_mean_free_path_along_worst_axis_1e-16_ohm_m2": 21.8}, "structure": {"cell": {"a": 3.725, "c": 11.661}, "sites": [["Ca", "1a", 0, 0, 0], ["Y", "2g", 0, 0, 0.3337], ["In", "1d", 0.5, 0.5, 0.5], ["In", "2h", 0.5, 0.5, 0.1697]], "relaxed_in": "r²SCAN", "starting_structure": "a calculated one from the Alexandria database"}, "ground_state": {"method": "r²SCAN", "program": "dft", "energy_above_hull_meV_per_atom": 16, "magnetic_order": "none"}, "notes_on_the_results": {"notes": ["The plasma frequency is 3.82 eV in the ab plane and 3.75 along c, with a root mean square of 3.80. On their own k-mesh, these sums have 0.62 states per eV and atom at the Fermi level.", "The resistivity times λ is 21.8 × 10⁻¹⁶ Ω m² in the ab plane and 17.9 along c, with a harmonic mean of 20.3."]}, "run_times": {"this_property": ["r²SCAN single point with band energies, 2 runs (6 atoms, 288 k-points): 13 s (bands at 60 k-points) and 18 s (bands at 140 k-points) on 4 vCPUs (AMD EPYC).", "r²SCAN single point with band energies (6 atoms, 288 k-points, bands at 320 k-points): 14 s on 16 vCPUs (AMD EPYC).", "BoltzTraP2, band interpolation and Boltzmann transport, 2 runs (6 atoms, 7 bands): 12 s (140 irreducible k-points) and 20 s (60 irreducible k-points) on 4 vCPUs (AMD EPYC).", "Together these used 7.9 vCPU-minutes."]}}